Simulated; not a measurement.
{"formula": "CaMn4In8", "space_group": "I4/mmm", "property": "electric field gradients and quadrupole couplings", "method": {"name": "r²SCAN", "program": "dft", "known_error": "In our tests on 74 crystals, none a known magnet or with a U, 83 quadrupole couplings lay typically 10% from the measured ones, but small ones can be far off, and in four salts with nearly degenerate d orbitals Fe's Mössbauer splittings were mostly 1.6 to 3 times too large."}, "notes": ["The gradients are for atoms at rest. Vzz is the tensor's principal value of largest size. A coupling is the size of eQVzz/h, for the isotope's tabulated quadrupole moment Q (Stone, IAEA, INDC(NDS)-0833, 2021). A site's number counts its element's sites in the structure's order.", "Spin–orbit coupling is left out, which can move the gradients at and beside In. In our tests it moved some heavy elements' by next to nothing, and Bi's in Bi₂Se₃ by over half.", "The gradients are those of the magnetic state, whose order, uneven filling of the orbitals or slight distortion can give a site a gradient or an asymmetry that the structure's symmetry forbids. Where it makes a site's atoms differ, the largest is given. An NQR line leaves out the hyperfine field of that order, which would split it.", "The remaining notes are on the crystal's structure and ground state.", "A non-collinear magnetic order, of which none was calculated, may be lower.", "r²SCAN can give a metal moments that are too large, or that the real one lacks, and can choose the wrong order."], "caution": "Some of these results are doubtful; see the notes after them.", "values": {"sites": {"Ca": {"Vzz_1e21_V_per_m2": 1.58, "asymmetry": 0.0, "isotope": "43Ca", "quadrupole_coupling_size_MHz": 1.56, "highest_NQR_line_MHz": 0.335}, "Mn": {"Vzz_1e21_V_per_m2": -2.24, "asymmetry": 0.0, "isotope": "55Mn", "quadrupole_coupling_size_MHz": 17.8, "highest_NQR_line_MHz": 5.35}, "In1": {"Vzz_1e21_V_per_m2": -10.1, "asymmetry": 0.12, "Vzz_axis": "at right angles to c", "isotope": "115In", "quadrupole_coupling_size_MHz": 189, "highest_NQR_line_MHz": 31.4}, "In2": {"Vzz_1e21_V_per_m2": 13.6, "asymmetry": 0.42, "Vzz_axis": "at right angles to c", "isotope": "115In", "quadrupole_coupling_size_MHz": 254, "highest_NQR_line_MHz": 41.7}}}, "structure": {"cell": {"a": 9.769, "c": 5.875}, "sites": [["Ca", "2a", 0, 0, 0], ["Mn", "8f", 0.25, 0.25, 0.25], ["In", "8i", 0.3303, 0, 0], ["In", "8j", 0.2739, 0.5, 0]], "relaxed_in": "r²SCAN", "starting_structure": "a guess, made by putting other elements into a known structure and scaling its cell"}, "ground_state": {"method": "r²SCAN", "program": "dft", "energy_above_hull_meV_per_atom": 30, "magnetic_order": "ferromagnetic", "kind_of_order_is_decided_in_this_method": false}, "notes_on_the_results": {"notes": ["By Löwdin's projections, In1's p orbital along the axis of Vzz holds 0.89 electrons, and the two across it 0.69 each on average; In2's p orbital along the axis of Vzz holds 0.65 electrons, and the two across it 0.87 each on average. These counts move charge from anions to cations, so they compare only between sites with like neighbours, and to about 0.03 electron. In our tests such counts followed large changes of a gradient, but not always those of about 10%.", "At Ca and Mn, a coarser mesh of k-points may change the gradient by up to a quarter, or by 0.04 × 10²¹ V/m² where it is small.", "The remaining notes are on the crystal's structure and ground state.", "The magnetic order is undecided, since the lowest states are too close to rank with confidence."]}, "run_times": {"this_property": ["r²SCAN single point with electric field gradients, 2 runs (13 atoms, spin-polarised): 43 s (320 k-points) and 70 s (768 k-points) on 16 vCPUs (Intel Xeon).", "r²SCAN single point (13 atoms, 360 k-points, spin-polarised): 84 s on 16 vCPUs (Intel Xeon).", "Together these used 53 vCPU-minutes."]}}